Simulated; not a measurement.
{"formula": "C16H15F6N2P", "space_group": "P-1", "property": "electric field gradients and quadrupole couplings", "method": {"name": "r²SCAN+rVV10", "program": "dft", "known_error": "In our tests on 74 crystals, 83 quadrupole couplings of various elements lay typically 10% from the measured ones, and within 25% four times in five, though small ones can be far off."}, "notes": ["The gradients are for atoms at rest. Vzz is the tensor's principal value of largest size. A coupling is the size of eQVzz/h, for the isotope's tabulated quadrupole moment Q (Stone, IAEA, INDC(NDS)-0833, 2021). A site's number counts its element's sites in the structure's order.", "Our tests had no ²H, and no ¹⁴N in a molecule. Where water or a CH₃, NH₃ or NH₄ group turns, a measured coupling is an average, and can be far smaller.", "The remaining notes are on the crystal's structure and ground state.", "In a crystal of molecules, the gap in r²SCAN+rVV10 was typically 35 to 45% narrower than by G₀W₀ in our tests."], "structure": {"cell": {"a": 8.977, "b": 9.894, "c": 9.956, "alpha": 111.04, "beta": 92.07, "gamma": 109.3}, "sites": [["C", "2i", 0.0386, 0.4536, 0.1784], ["C", "2i", 0.0434, 0.5982, 0.1865], ["C", "2i", 0.1588, 0.401, 0.1252], ["C", "2i", 0.1608, 0.8406, 0.1413], ["C", "2i", 0.1672, 0.691, 0.1417], ["C", "2i", 0.181, 0.4219, 0.482], ["C", "2i", 0.2083, 0.3478, 0.5699], ["C", "2i", 0.2839, 0.4942, 0.0813], ["C", "2i", 0.2891, 0.639, 0.0899], ["C", "2i", 0.2843, 0.5715, 0.5058], ["C", "2i", 0.3169, 0.0036, 0.3996], ["C", "2i", 0.3391, 0.4241, 0.6839], ["C", "2i", 0.379, 0.1, 0.2322], ["C", "2i", 0.4158, 0.6449, 0.6181], ["C", "2i", 0.4363, 0.1454, 0.4654], ["C", "2i", 0.4441, 0.5726, 0.7078], ["H", "2i", 0.0527, 0.3626, 0.7769], ["H", "2i", 0.061, 0.6188, 0.7892], ["H", "2i", 0.0445, 0.8478, 0.1607], ["H", "2i", 0.078, 0.3629, 0.3951], ["H", "2i", 0.1278, 0.2306, 0.5496], ["H", "2i", 0.1535, 0.2868, 0.1156], ["H", "2i", 0.1813, 0.8509, 0.0376], ["H", "2i", 0.2528, 0.9211, 0.444], ["H", "2i", 0.261, 0.6296, 0.4383], ["H", "2i", 0.3754, 0.4512, 0.0366], ["H", "2i", 0.3604, 0.3662, 0.7525], ["H", "2i", 0.3855, 0.7103, 0.0537], ["H", "2i", 0.3815, 0.1098, 0.1279], ["H", "2i", 0.4505, 0.3701, 0.2077], ["H", "2i", 0.4942, 0.2093, 0.5778], ["P", "2i", 0.2312, 0.0008, 0.7878], ["N", "2i", 0.2837, 0.9782, 0.2548], ["N", "2i", 0.4729, 0.2047, 0.3596], ["F", "2i", 0.0667, 0.938, 0.8449], ["F", "2i", 0.165, 0.851, 0.6342], ["F", "2i", 0.1566, 0.0963, 0.7214], ["F", "2i", 0.3075, 0.9066, 0.8559], ["F", "2i", 0.3007, 0.1517, 0.9423], ["F", "2i", 0.3968, 0.0644, 0.7316]], "relaxed_in": "r²SCAN+rVV10", "starting_structure": "a measured one from the Crystallography Open Database"}, "values": {"sites": {"C1": {"Vzz_1e21_V_per_m2": 3.0, "asymmetry": 0.13}, "C2": {"Vzz_1e21_V_per_m2": 3.11, "asymmetry": 0.12}, "C3": {"Vzz_1e21_V_per_m2": 3.08, "asymmetry": 0.06}, "C4": {"Vzz_1e21_V_per_m2": 4.18, "asymmetry": 0.3}, "C5": {"Vzz_1e21_V_per_m2": 2.31, "asymmetry": 0.73}, "C6": {"Vzz_1e21_V_per_m2": 3.29, "asymmetry": 0.12}, "C7": {"Vzz_1e21_V_per_m2": 3.12, "asymmetry": 0.07}, "C8": {"Vzz_1e21_V_per_m2": 2.89, "asymmetry": 0.18}, "C9": {"Vzz_1e21_V_per_m2": 2.93, "asymmetry": 0.12}, "C10": {"Vzz_1e21_V_per_m2": 2.65, "asymmetry": 0.28}, "C11": {"Vzz_1e21_V_per_m2": -2.53, "asymmetry": 0.48}, "C12": {"Vzz_1e21_V_per_m2": 3.02, "asymmetry": 0.09}, "C13": {"Vzz_1e21_V_per_m2": -1.9, "asymmetry": 0.38}, "C14": {"Vzz_1e21_V_per_m2": -3.18, "asymmetry": 0.6}, "C15": {"Vzz_1e21_V_per_m2": -2.64, "asymmetry": 0.53}, "C16": {"Vzz_1e21_V_per_m2": 2.48, "asymmetry": 0.32}, "H1": {"Vzz_1e21_V_per_m2": 2.88, "asymmetry": 0.07, "isotope": "2H", "quadrupole_coupling_size_MHz": 0.199, "highest_NQR_line_MHz": 0.153}, "H2": {"Vzz_1e21_V_per_m2": 2.83, "asymmetry": 0.05, "isotope": "2H", "quadrupole_coupling_size_MHz": 0.195, "highest_NQR_line_MHz": 0.149}, "H3": {"Vzz_1e21_V_per_m2": 2.63, "asymmetry": 0.06, "isotope": "2H", "quadrupole_coupling_size_MHz": 0.182, "highest_NQR_line_MHz": 0.139}, "H4": {"Vzz_1e21_V_per_m2": 2.89, "asymmetry": 0.05, "isotope": "2H", "quadrupole_coupling_size_MHz": 0.2, "highest_NQR_line_MHz": 0.153}, "H5": {"Vzz_1e21_V_per_m2": 2.87, "asymmetry": 0.04, "isotope": "2H", "quadrupole_coupling_size_MHz": 0.198, "highest_NQR_line_MHz": 0.151}, "H6": {"Vzz_1e21_V_per_m2": 2.85, "asymmetry": 0.05, "isotope": "2H", "quadrupole_coupling_size_MHz": 0.197, "highest_NQR_line_MHz": 0.15}, "H7": {"Vzz_1e21_V_per_m2": 2.63, "asymmetry": 0.09, "isotope": "2H", "quadrupole_coupling_size_MHz": 0.182, "highest_NQR_line_MHz": 0.141}, "H8": {"Vzz_1e21_V_per_m2": 2.88, "asymmetry": 0.09, "isotope": "2H", "quadrupole_coupling_size_MHz": 0.199, "highest_NQR_line_MHz": 0.154}, "H9": {"Vzz_1e21_V_per_m2": 2.88, "asymmetry": 0.07, "isotope": "2H", "quadrupole_coupling_size_MHz": 0.199, "highest_NQR_line_MHz": 0.153}, "H10": {"Vzz_1e21_V_per_m2": 2.9, "asymmetry": 0.06, "isotope": "2H", "quadrupole_coupling_size_MHz": 0.201, "highest_NQR_line_MHz": 0.153}, "H11": {"Vzz_1e21_V_per_m2": 2.85, "asymmetry": 0.05, "isotope": "2H", "quadrupole_coupling_size_MHz": 0.197, "highest_NQR_line_MHz": 0.15}, "H12": {"Vzz_1e21_V_per_m2": 2.84, "asymmetry": 0.08, "isotope": "2H", "quadrupole_coupling_size_MHz": 0.197, "highest_NQR_line_MHz": 0.151}, "H13": {"Vzz_1e21_V_per_m2": 2.77, "asymmetry": 0.13, "isotope": "2H", "quadrupole_coupling_size_MHz": 0.192, "highest_NQR_line_MHz": 0.15}, "H14": {"Vzz_1e21_V_per_m2": 2.88, "asymmetry": 0.09, "isotope": "2H", "quadrupole_coupling_size_MHz": 0.199, "highest_NQR_line_MHz": 0.154}, "H15": {"Vzz_1e21_V_per_m2": 2.96, "asymmetry": 0.08, "isotope": "2H", "quadrupole_coupling_size_MHz": 0.205, "highest_NQR_line_MHz": 0.158}, "P": {"Vzz_1e21_V_per_m2": -0.41, "asymmetry": 0.41}, "N1": {"Vzz_1e21_V_per_m2": -3.74, "asymmetry": 0.08, "Vzz_axis": "at 90° to its shortest bond (to C)", "isotope": "14N", "quadrupole_coupling_size_MHz": 1.85, "highest_NQR_line_MHz": 1.42}, "N2": {"Vzz_1e21_V_per_m2": -4.39, "asymmetry": 0.04, "Vzz_axis": "at 89° to its shortest bond (to C)", "isotope": "14N", "quadrupole_coupling_size_MHz": 2.17, "highest_NQR_line_MHz": 1.65}, "F1": {"Vzz_1e21_V_per_m2": 19.2, "asymmetry": 0.01}, "F2": {"Vzz_1e21_V_per_m2": 19.0, "asymmetry": 0.02}, "F3": {"Vzz_1e21_V_per_m2": 19.1, "asymmetry": 0.01}, "F4": {"Vzz_1e21_V_per_m2": 19.0, "asymmetry": 0.01}, "F5": {"Vzz_1e21_V_per_m2": 19.0, "asymmetry": 0.03}, "F6": {"Vzz_1e21_V_per_m2": 19.0, "asymmetry": 0.02}}}, "ground_state": {"method": "r²SCAN+rVV10", "program": "dft", "energy_above_hull_meV_per_atom": 164, "magnetic_order": "none"}, "notes_on_the_results": {"notes": ["By Löwdin's projections, N1's p orbital along the axis of Vzz holds 1.41 electrons, and the two across it 1.20 each on average; N2's p orbital along the axis of Vzz holds 1.43 electrons, and the two across it 1.20 each on average. These counts move charge from anions to cations, so they compare only between sites with like neighbours, and to about 0.03 electron. In our tests such counts followed large changes of a gradient, but not always those of about 10%.", "The remaining notes are on the crystal's structure and ground state.", "Its volume ends 5% smaller than in the measured structure from which it began. The calculation leaves out thermal and zero-point expansion."]}, "run_times": {"this_property": ["r²SCAN+rVV10 single point with electric field gradients (80 atoms, 64 k-points): 44 s on 16 vCPUs (Intel Xeon).", "r²SCAN+rVV10 single point (80 atoms, 64 k-points): 1.8 min on 16 vCPUs (Intel Xeon).", "Together these used 40 vCPU-minutes."]}}